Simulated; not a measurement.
{"formula": "MgSn(BO3)2", "space_group": "R-3", "property": "point defect", "of": {"defect": "Sn on Mg's site"}, "method": {"name": "r²SCAN supercell at one k-point, searched from several starting structures in PBEsol, relaxed in VASP, given its energies by single points in our DFT code, corrected for its size, and set against HSE06's band edges", "program": "VASP 6.6.1 for the supercells' structures, with our DFT code for their energies, our DFT code for the band edges and the permittivity, and pydefect 0.10.1 for the correction", "known_error": "This sort of defect wasn't checked systematically, but donors' levels deeper than 0.1 eV were 0.4 eV from measured ones on average, and anion vacancies' 0.6 eV; formation energies were 0.5 eV off for Schottky and Frenkel pairs, nearly all in halides, and a like calculation of neutral oxygen vacancies was 0.8 eV off. All those tests but the oxygen vacancies' had VASP's energies for the supercells, and not our DFT code's. The cells weren't relaxed again in our DFT code, which would usually change the energies only slightly. A capture's relaxation and emission peak are more sensitive to that."}, "notes": ["Charges from +2 to 0 were calculated, in a supercell of 110 atoms whose images lie 10.3 Å apart. There, at one mean-value k-point, away from Γ, VASP relaxed ten defect structures with PBEsol, and then, with r²SCAN, the best at each charge that the defect held. A relaxation stops, often at its first step in the second functional, once it is predicted to gain under 4 meV more in the first or 8 meV in the second, and that gain is counted. One that runs out of steps may have up to 50 meV left. The size correction (after Kumagai and Oba) uses a static permittivity of 7.4 to 8.4 by axis.", "The remaining notes are on the crystal's structure and ground state.", "The gap in r²SCAN is typically 20 to 30% too narrow, by our tests."], "caution": "Some of these results are doubtful; see the notes after them.", "values": {"host_band_gap_eV": 5.84, "stable_charges": [2, 0], "further_charges_may_be_stable": true, "transition_levels": [{"charges": "+2/0", "above_valence_band_eV": 4.02, "below_conduction_band_eV": 1.82}], "formation_energy_with_fermi_level_at_valence_band_top_eV": {"+2": -5.87, "+1": -1.79, "0": 2.18}, "formation_energy_with_fermi_level_in_mid_gap_eV": -0.02, "growth_for_these_energies": {"favours_the_defect": "most", "chemical_potentials_from_elements_at_0_K_eV": {"Sn": -0.2, "Mg": -4.06}, "in_equilibrium_with": ["solid SnO₂ from the Materials Project", "solid MgB₄O₇ from the Materials Project", "solid Sn₃B₄O₉ from OQMD"]}, "opposite_growth": {"chemical_potentials_from_elements_at_0_K_eV": {"Sn": -3.63, "Mg": -5.23}, "in_equilibrium_with": ["O₂ gas at 1000 K and 1 bar", "solid Mg₂B₂O₅ from the Materials Project"], "adds_to_formation_energy_eV": 2.26}, "capture_of_a_carrier": {"charge_before": 0, "captures": "hole", "zero_phonon_line_eV": 3.96, "relaxation_energy_eV": 1.23, "mean_phonon_energy_meV": 73, "huang_rhys_factor": 16.8, "classical_barrier_to_nonradiative_capture_eV": 1.51, "emission_peak_if_radiative_eV": 2.73, "emission_width_at_300_K_eV": 0.75}}, "structure": {"cell": {"a": 4.715, "c": 14.937}, "sites": [["Mg", "3a", 0, 0, 0], ["Sn", "3b", 0, 0, 0.5], ["B", "6c", 0, 0, 0.248], ["O", "18f", 0.0024, 0.2932, 0.2485]], "relaxed_in": "r²SCAN", "starting_structure": "a calculated one from the Materials Project"}, "ground_state": {"method": "r²SCAN", "program": "our DFT code", "energy_above_hull_meV_per_atom": 0, "magnetic_order": "none"}, "notes_on_the_results": {"notes": ["Aligned by the mean electrostatic potential, HSE06's valence-band top lies 0.89 eV below r²SCAN's, and its conduction-band bottom 0.25 eV above r²SCAN's, whose gap is 4.70 eV with the supercell's settings. These values leave out spin–orbit coupling, which hardly changes the ground state's gap. Unless it is said below, a deep level stays put while those edges move, so its depth changes by that edge's shift.", "The formation energies and levels are from single points in our DFT code with r²SCAN, at the same k-point, on the structures that VASP relaxed: the perfect cell's and the defect's at charges of +2, +1 and 0. The elements' energies are our DFT code's too, as the chemical potentials are. The structures, the spins, the orbitals that decide which states count and the relaxation that follows a capture are VASP's. So are r²SCAN's own gap and band edges above, and the energy by which the perfect crystal traps a carrier, which therefore compares only roughly with the energies here.", "The level (+2/0) takes more than one electron at once, but there the charge +1 lies 0.06 eV higher, so near that a negative U isn't shown.", "At a charge of +2, it has 6 O at 2.07 Å, where Mg had 6 O at 2.11 Å. At a charge of 0, it has 6 O at 2.34 Å, where Mg had 6 O at 2.11 Å.", "At a charge of 0 the defect can capture a hole from the valence-band top, which frees 3.96 eV. The atoms then move, by 1.9 amu^½ Å in mass-weighted distance, and give 1.23 eV to phonons, so the emission peaks at 2.73 eV. Of that relaxation, 0.34 eV is the correction for the cell's size, mostly for the ions' polarisation beyond it. The motion and its forces are only those within the cell. By the forces that set off that motion, the phonons' mean energy is 73 meV, and so the Huang–Rhys factor is 17. That makes the band 0.71 eV wide at half its height in the cold, and 0.75 eV at 300 K. The two states' parabolas cross 1.5 eV up, which is the classical barrier to capture without light. Any error in HSE06's gap passes into these energies. This capture is at the level (+1/0), 3.96 eV above the valence-band top and 1.88 eV below the conduction-band bottom. That isn't among the levels above, since the state at a charge of +1 misses being stable by 0.06 eV where it comes nearest. In that state, with one unpaired electron and 44% of the atoms' spin on one Sn, it has 6 O at 2.21 Å, where Mg had 6 O at 2.11 Å. Stiff modes rule the phonons' mean energy, so the Huang–Rhys factor is a lower bound. The hole is taken from its band's edge, though by this method it first traps itself in this crystal, by 0.70 eV, which would lower the zero-phonon line by as much. In our tests in GaN, this method's emission peaks were 0.15 to 0.9 eV too low.", "No run was made at a negative charge, since the search stops where PBEsol shows no level of the defect's own for more electrons, so such a state isn't ruled out.", "O₂ is taken as no richer than at 1000 K and 1 bar, and all else is at 0 K. With the Fermi level less than 2.93 eV above the valence-band top its energy is below zero, so it would form until it had pushed the Fermi level back.", "Only the nearest neighbours are listed, so longer bonds may be left out. HSE06 often makes so wide a gap too narrow, by a few tenths of an eV or, in the widest, by over 2 eV, so levels may lie further from one edge or both than is given, and one just inside the true gap may be missed. The edges' error also passes into the formation energies of charged states, and of those with a shallow or localised carrier."]}, "run_times": {"this_property": ["Our DFT code, r²SCAN single point, 5 runs: from 6 s (10 atoms, 100 k-points) to 1.9 min (110 atoms, 1 k-point, spin-polarised, charged cell) on 4 vCPUs, summing to 6.2 min.", "Our DFT code, HSE06 single point with band energies (10 atoms, 4×4×4 k-mesh, bands at 1 k-point): 15 s on 16 vCPUs (AMD EPYC).", "Our DFT code, r²SCAN single point with band energies (10 atoms, 200 k-points, bands at 4 k-points): 8 s on 4 vCPUs (AMD EPYC).", "Our DFT code, r²SCAN DFPT Γ-point phonons, permittivity and Born charges with their ground state (10 atoms, 100 k-points, further k-points of its own for the field's response): 16 s on 16 vCPUs (AMD EPYC).", "pydefect, finite-size charge corrections, 10 runs: 2 to 3 s each on 4 vCPUs, summing to 21 s.", "Its runs, timed or not, include those on the perfect crystal, and any on an element, but not those behind its hull of competing phases."]}}